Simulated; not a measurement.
{"formula": "CuFe2S3", "space_group": "Pnma", "property": "the elastic constants, and the bulk, shear and Young's moduli", "method": {"name": "small strains, starting from the crystal as relaxed in optB88-vdW", "program": "VASP 6.6.1", "run_in": "optB88-vdW", "as_run": ["VASP strained the relaxed crystal, in optB88-vdW."], "in_general": "The cell is strained slightly along each independent direction, its atoms are relaxed, and the elastic constants are read from the stresses, in the ground state's own method and magnetic order. The moduli are Hill's means for a dense polycrystal at 0 K. They say how a perfect crystal gives at first, and nothing of when it yields or breaks. Our DFT code, VASP or ABINIT gives the forces and stresses, and our own scripts fit the constants to them. Outside our DFT code they also relax the atoms, and they correct VASP's stress for its cutoff."}, "notes": ["VASP strained the relaxed crystal, in optB88-vdW."], "values": {"bulk_modulus_in_GPa": null, "shear_modulus_in_GPa": null, "Young's_modulus_in_GPa": null}, "structure": {"cell": {"a": 6.231, "b": 10.942, "c": 6.337}, "sites": [["Cu", "4c", 0.1168, 0.25, 0.0772], ["Fe", "8d", 0.1296, 0.0853, 0.5817], ["S", "4c", 0.2506, 0.25, 0.4132], ["S", "8d", 0.2331, 0.5833, 0.4043]], "relaxed_in": "optB88-vdW", "starting_structure": "a measured one from the Crystallography Open Database"}, "notes_on_the_results": {"notes": ["Stiffness: no result. A strained cell's calculation didn't finish."]}, "run_times": {"this_calculation": ["The learned potential PET-OMat, finite-difference Hessian to precondition DFT's relaxation, 2 runs (24 atoms): 12 to 14 s each on 4 vCPUs (Intel Xeon).", "VASP, optB88-vdW relaxation in a fixed cell for the elastic constants (24 atoms, 486 k-points, spin-polarised, 4 steps): 4.1 h on 32 vCPUs (AMD EPYC).", "VASP, optB88-vdW relaxation in a fixed cell for the elastic constants, unfinished (24 atoms, 486 k-points, spin-polarised): 10 h on 32 vCPUs (AMD EPYC).", "Together these used 453 vCPU-hours."]}}